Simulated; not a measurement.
{"formula": "Mn2SnO4", "space_group": "Pbam", "property": "relaxed structure and formation energy", "method": {"name": "r²SCAN+U (U = 1.7 eV on Mn)", "program": "dft", "known_error": "On oxides and halides with a U in our tests, it missed measured formation enthalpies by 0.03 eV per atom and volumes by 1% on average. Its competing phases and elements may have used any of our builds. Put on one zero, their energies agreed within 0.13 meV per atom in nine of ten, but about one magnetic run in fifty ended in another state."}, "notes": ["A learned potential took the relaxation's first steps, and DFT finished it. No distortion of lower symmetry was looked for, except any that an order of spins or orbitals brings, so the crystal may be unstable against one.", "The values with spin–orbit coupling rest on a further run, with no atom moved and the spins started along c. All the others leave it out.", "The hull is built from a list of measured and predicted phases of these elements, in the same method. Most of those were relaxed by a learned potential and then loosely by DFT, which in a few left the potential's cell as it was.", "The energies of the metals with a U, and of O₂, F₂ and Cl₂, each have a shift that is fitted to measured formation enthalpies.", "A label such as O1 counts that element's sites, in the structure's order.", "The formation energy is relative to Mn's fitted energy, grey Sn and O₂'s fitted energy.", "Its gap is called direct or indirect in the zone of the magnetic cell, which is twice as large as the crystal's primitive cell and folds its bands.", "In our tests on oxides of divalent Mn or Ni, the gap in r²SCAN with a U was mostly too narrow, by up to 1.8 eV.", "r²SCAN+U can choose the wrong magnetic order, or give one to a crystal that really has none."], "caution": "Some of these results are doubtful; see the notes after them.", "structure": {"cell": {"a": 5.352, "b": 9.669, "c": 3.121}, "sites": [["Mn", "4g", 0.0553, 0.3209, 0], ["Sn", "2b", 0, 0, 0.5], ["O", "4g", 0.2452, 0.0431, 0], ["O", "4h", 0.1485, 0.8039, 0.5]], "relaxed_in": "r²SCAN+U (U = 1.7 eV on Mn)", "before_relaxation": {"source": "a calculated one from the Alexandria database", "space_group": "Pbam", "cell": {"a": 5.449, "b": 9.741, "c": 3.173}, "sites": [["Mn", "4g", 0.0583, 0.3214, 0], ["Sn", "2b", 0, 0, 0.5], ["O", "4g", 0.2461, 0.042, 0], ["O", "4h", 0.146, 0.8024, 0.5]]}}, "values": {"formation_energy_eV_per_atom": -1.981, "energy_above_hull_meV_per_atom": 8, "band_gap_eV": 1.09, "gap_is_direct": true, "least_direct_gap_eV": 1.09, "density_g_per_cm3": 6.02, "volume_Å3_per_atom": 11.54, "magnetic_order": "antiferromagnetic", "kind_of_order_is_decided_in_this_method": true, "net_moment_μB_per_formula_unit": 0.0, "formation_energy_with_spin_orbit_eV_per_atom": -1.978, "band_gap_with_spin_orbit_eV": 1.1, "dimensions_of_bonding": 3, "is_polar": false, "nearest_neighbours_Å": {"Sn–O": 2.06, "Mn–O": 2.12}, "neighbours": {"Mn": "7 O (6 at 2.12 to 2.40 and 1 at 2.87 Å)", "Sn": "6 O (2 at 2.06 and 4 at 2.08 Å) [SnO₆ octahedron, angles 83 to 97°]", "O1": "2 Sn at 2.08 Å and 3 Mn (1 at 2.12, 1 at 2.40 and 1 at 2.87 Å)", "O2": "1 Sn at 2.06 Å and 4 Mn (2 at 2.23 and 2 at 2.25 Å)"}, "shortest_distances_of_other_pairs_Å": {"Mn–Mn": 3.01, "Sn–Sn": 3.12, "Mn–Sn": 3.33}, "lowest_mixture_of_other_formulas": [{"formula": "MnSnO3", "space_group": "R-3", "share_of_atoms": 0.714, "formation_energy_eV_per_atom": -1.981, "structure_is_from": "the Materials Project"}, {"formula": "MnO", "space_group": "Fm-3m", "share_of_atoms": 0.286, "formation_energy_eV_per_atom": -1.97, "structure_is_from": "the Materials Project"}], "energy_above_that_mixture_meV_per_atom": -4}, "measured": ["Measured on Mn2SnO4 (spinel, Fd-3m): saturation moment per atom 0.05 μB (0 K).", "Measured on Mn2SnO4 (inverse spinel, Fd-3m): saturation moment per atom 0.0529 μB (low temperature, canted spins)."], "notes_on_the_results": {"notes": ["Through its 7 O, Mn shares faces with 2 Mn, edges with 3 Mn and 4 Sn, and corners with 6 Mn and 2 Sn. Through its 6 O, Sn shares edges with 8 Mn and 2 Sn, and corners with 4 Mn.", "The crystal lies 8 meV per atom above another structure of this formula, one from the Materials Project in space group Imma. That structure has a formation energy of −1.989 eV per atom and 12.7 Å³ per atom, and is listed with 14 atoms in its primitive cell. On its own mesh of k-points, that structure's gap is 0.4 eV in r²SCAN+U (a full calculation may find another magnetic order, and a gap that differs by about 1 eV).", "In rougher runs, whose k-points may differ, another magnetic order lies only 1.7 meV per Mn above the one that is given, and has a gap in r²SCAN+U that is about 0.8 eV wider.", "Occupations of the d shells' natural orbitals, out of 1 for each spin, with U = 1.7 eV on Mn: Mn, majority 1.00 × 2, 0.99 × 3 and minority 0.08, 0.07, 0.05, 0.03 × 2."]}, "run_times": {"relaxation_and_ground_state": ["The learned potential PET-OMat, first guess at the structure, which DFT may not use (14 atoms): 7 s on 4 vCPUs (Intel Xeon).", "r²SCAN+U single point, 12 runs (spin-polarised): from 15 s (14 atoms, 60 k-points) to 36 s (28 atoms, 36 k-points, light settings) on 4 vCPUs (Intel Xeon), summing to 5.2 min.", "r²SCAN+U single point, 8 runs (spin-polarised): from 5 s (28 atoms, 40 k-points, light settings) to 38 s (28 atoms, 120 k-points) on 16 vCPUs, summing to 2.2 min.", "r²SCAN+U relaxation, 3 runs (spin-polarised): from 8 s (28 atoms, 36 k-points, 5 steps) to 26 s (28 atoms, 32 k-points, 6 steps) on 16 vCPUs (Intel Xeon), summing to 58 s.", "r²SCAN+U single point with band energies, 3 runs (28 atoms, spin-polarised): from 7 s (16 k-points, bands at 12 k-points) to 47 s (120 k-points, bands at 72 k-points) on 16 vCPUs, summing to 69 s.", "r²SCAN+U+SOC single point with band energies (28 atoms, 16 k-points, bands at 12 k-points): 42 s on 16 vCPUs (Intel Xeon).", "Together these used 1.7 vCPU-hours."]}}